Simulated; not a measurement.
{"film": "amorphous InGaZnO₄", "defect": "one H in an oxygen vacancy", "method": "Plane-wave PAW DFT in VASP 6.6.1, with the potentials In_d, Ga_d_GW, Zn, O and H, at 450 eV, in a periodic amorphous cell of about 72 metal atoms, made self-consistent at the one k-point (¼, ¼, ¼). Each run begins with a rough one in PBEsol, which in a charged cell gives a BRMIX warning, as it starts from neutral atoms. Every run is a single point at a structure that r²SCAN relaxed in our DFT code, in a cell that a learned potential had quenched. A defect's structure is a minimum from a search about one site. It needn't be the lowest there, nor its charge the stable one. The cell has one defect for about 100 O, and a uniform background cancels any charge. Its O are matched to the perfect film's by the least movement, which also names any vacant site, and a distance from the defect is from the nearest of that site and its H. r²SCAN and LAK are meta-GGAs, and HSE06 is a screened hybrid. A quadrupole coupling, as NMR sees it, is C_Q = eQV_zz/h, where V_zz is the largest principal value in size of the electric field gradient at the nucleus, with the atoms at rest and no spin. η is that tensor's asymmetry, from 0 to 1, and near 1 the sign of C_Q means little. Q is 2.85783 for ²H, −25.58 for ¹⁷O, 772 for ¹¹⁵In, 107 for ⁷¹Ga and 122 for ⁶⁷Zn, in mb (Pyykkö, Mol. Phys. 116, 1328, 2018), the last good to 8%. The cores are frozen, so their polarisation is left out. The atoms described are any H, any hydroxyl's O, the nearest metal to any H on metal and, where electrons are trapped, the nearby metal or pair of metals whose spheres gain most s electrons in r²SCAN. Beside an H, those must also match the metals that hold the electrons in our DFT code. If that leaves no O or no metal, the most changed one is added, which is that within 4 Å whose 1s level the defect moves most, up or down. In, Ga and Zn count as bonded to O within 2.65, 2.35 and 2.5 Å, and to H within 2.45, 2.2 and 2.25, and H to O within 1.3.", "film's_making": "The film is modelled by 8 cubic, periodic and stoichiometric cells of 168 atoms, with no surface and no hydrogen of their own. A learned potential cooled each from a melt, at 10 K/ps from 1,900 to 700 K, at no pressure. r²SCAN relaxed the cells to zero pressure, though a cube keeps a shear stress of about 1 GPa, and aged them: it put a vacancy (neutral, and +2) or a proton at each O, or a hydride beside each metal atom, relaxed, undid that and relaxed again, and kept any form that was over 0.04 eV lower with no O–O or metal–metal bond. A wider search can still find lower ones. A sputtered or ALD film isn't made so, and its structure may differ.", "known_errors": "Against PySCF's r²SCAN with all electrons in 11 small molecules, the gradients at In, Ga and Zn were on average 10 to 12% too small with the usual potentials, and 2 to 4% with semicore ones, which free the next s and p shells. With either they were about 4% too small at O, and 3% too large at H. In four cells of amorphous InGaZnO₄, semicore potentials raised In's by 10%, Ga's by 9% and Zn's by 4%. No value here is corrected for that. In five defects' cells with the usual potentials, a cutoff of 600 eV or four k-points moved an element's in r²SCAN by under 1% on average. No larger cell was tried, and no second code has repeated a film.", "lab_check": "Against seven measured couplings of Zn, Ga and O in crystalline oxides and hydroxides, r²SCAN's median miss was 20%, which misses our bar of 15%, LAK's 20% and HSE06's 18%. r²SCAN's were 20 to 26% too small at three Ga, 43% at the one Zn, and up to 17% too large at three O. With semicore potentials, which we tried afterwards, its median miss was 18%. We found none at In or H, or in a film.", "series": "Quadrupole couplings: single H atoms in oxygen vacancies in amorphous InGaZnO₄", "cell": {"name": "cell 3, site 110", "atoms_with_no_defect": "In24 Ga24 Zn24 O96", "side_Å": 12.92, "film's_density_g/cm³": 5.84}, "charge": "−1", "hydrogen_is": "H on metal", "metals_about_the_vacant_site_in_the_perfect_film": "In2Zn", "atoms_within_4_Å_of_the_defect_or_described_below,_by_their_numbers_in_this_cell,_xyz_in_Å": "the vacant site: 0.16 0.61 -0.50; H 167: 0.00 0.00 0.00; In 6: -0.81 0.31 1.49; In 4: 1.07 -0.56 -1.74; Zn 62: 1.47 2.02 -1.46; O 142: -1.38 -2.12 1.25; O 103: 1.37 3.21 0.05; O 166: -0.13 2.89 -2.31; O 84: 0.08 -2.51 -1.77; O 87: 2.54 0.71 1.68; O 105: 0.04 2.06 2.45; O 120: -1.66 3.14 0.43; In 18: 0.10 -3.27 0.17; O 148: -0.04 -0.70 3.22; O 157: -2.80 0.75 1.59; Ga 47: -0.04 3.45 1.26; O 117: 2.74 -1.79 -1.11; O 77: 0.14 -0.32 -3.85; O 98: 1.81 -2.78 1.28; O 154: -2.37 -0.83 -2.54; Ga 37: -1.52 3.66 -1.31; In 10: -0.64 1.66 -3.87; In 19: 2.03 -1.24 2.75; O 127: 3.02 2.23 -2.63", "about_this_form": ["A wider search in r²SCAN has since found a lower form at this site and charge.", "In r²SCAN this form's highest filled level lies over the conduction edge or within 0.3 eV of it, so in a larger cell the band may take its electrons.", "Its H is bonded as at charge +1, and metals nearby trap the two further electrons. Except in Ga-rich films with no In, such forms nearly always lie over their site's form at +1 in HSE06, even with the Fermi level at the conduction edge.", "The film doesn't go back once this defect is undone, so its changes include a lasting rearrangement."], "nuclei": [{"nucleus": "²H of atom 167", "is": "an H on metal", "neighbours_(and_how_many_O_each_metal_has)": "In at 1.72 Å (4 O), In at 2.12 Å (3 O); nearest O at 2.83 and 3.07 Å", "C_Q_MHz": {"r²SCAN": 0.078, "LAK": 0.082, "HSE06": 0.079}, "η": {"r²SCAN": 0.05, "LAK": 0.06, "HSE06": 0.05}}, {"nucleus": "¹⁷O of atom 154", "is": "the most changed O within 4 Å", "neighbours_(and_how_many_O_each_metal_has)": "Ga at 1.76 Å (4 O), In at 1.99 Å (4 O)", "from_the_defect_Å": 3.55, "in_the_perfect_film": "Ga at 1.80 Å (4 O), In at 2.08 Å (5 O), In at 2.12 Å (5 O)", "moved_from_there_Å": 0.48, "in_the_perfect_film_in_r²SCAN": {"C_Q_MHz": 6.27, "η": 0.4}, "C_Q_MHz": {"r²SCAN": 5.48, "LAK": 5.07, "HSE06": 5.7}, "η": {"r²SCAN": 0.69, "LAK": 0.64, "HSE06": 0.73}}, {"nucleus": "¹¹⁵In of atom 6", "is": "the nearest metal to an H on metal", "neighbours": "O at 2.04, 2.14, 2.17 and 2.51 Å; H at 1.72 Å; nearest metal Zn at 3.09 Å", "from_the_defect_Å": 1.72, "in_the_perfect_film": "O at 2.07, 2.07, 2.08, 2.19 and 2.37 Å; nearest metal In at 3.21 Å", "moved_from_there_Å": 0.2, "in_the_perfect_film_in_r²SCAN": {"C_Q_MHz": 156, "η": 0.79}, "C_Q_MHz": {"r²SCAN": -342, "LAK": -335, "HSE06": -360}, "η": {"r²SCAN": 0.7, "LAK": 0.72, "HSE06": 0.7}}, {"nucleus": "¹¹⁵In of atom 4", "is": "a metal with a share of the trapped electrons", "neighbours": "O at 2.16, 2.18 and 2.32 Å; H at 2.12 Å; nearest metal Zn at 2.63 Å", "from_the_defect_Å": 1.94, "in_the_perfect_film": "O at 2.03, 2.05, 2.08, 2.20 and 2.24 Å; nearest metal In at 3.07 Å", "moved_from_there_Å": 1.75, "s_electrons_gained_in_r²SCAN": 0.23, "in_the_perfect_film_in_r²SCAN": {"C_Q_MHz": -280, "η": 0.61}, "C_Q_MHz": {"r²SCAN": -374, "LAK": -380, "HSE06": -398}, "η": {"r²SCAN": 0.69, "LAK": 0.66, "HSE06": 0.69}}, {"nucleus": "⁶⁷Zn of atom 62", "is": "a metal with a share of the trapped electrons", "neighbours": "O at 1.92, 1.96 and 2.01 Å; nearest metal In at 2.63 Å", "from_the_defect_Å": 2.15, "in_the_perfect_film": "O at 1.91, 1.96, 1.97 and 2.02 Å; nearest metal Ga at 3.23 Å", "moved_from_there_Å": 0.23, "s_electrons_gained_in_r²SCAN": 0.07, "in_the_perfect_film_in_r²SCAN": {"C_Q_MHz": 13.2, "η": 0.57}, "C_Q_MHz": {"r²SCAN": -16.0, "LAK": -16.2, "HSE06": -16.4}, "η": {"r²SCAN": 0.59, "LAK": 0.6, "HSE06": 0.62}}], "other_atoms_within_4_Å": {"columns": "the atom (and its neighbours), its distance from the defect in Å, C_Q in MHz in the perfect film in r²SCAN, the same here in r²SCAN, LAK and HSE06, and η here in r²SCAN", "rows": ["O 142 (In2GaZn, was In3Ga) 2.83 2.66 3.55 3.35 3.65 0.24", "O 103 (InGaZn) 2.92 5.06 5.46 5.07 5.70 0.21", "O 166 (In2GaZn) 2.92 -2.24 -2.24 -2.05 -2.43 0.90", "O 84 (In2Ga) 3.07 5.41 5.13 4.81 5.33 0.28", "O 87 (In2Ga) 3.13 4.42 4.30 4.11 4.35 0.49", "O 105 (In2GaZn) 3.20 -2.04 2.97 2.81 3.13 0.69", "O 120 (InGa2) 3.25 5.84 4.98 4.56 5.23 0.22", "In 18 (5 O, was 6 O) 3.27 -208 -176 -174 -187 0.69", "O 148 (In3Zn, was In2Zn) 3.29 5.02 1.91 1.83 2.03 0.54", "O 157 (In2Ga) 3.31 3.69 3.39 3.16 3.56 0.54", "Ga 47 (4 O) 3.35 11.0 -11.4 -11.4 -11.8 0.70", "O 117 (In2Ga) 3.45 3.33 5.34 4.93 5.57 0.24", "O 77 (In3Zn) 3.48 -1.61 -2.47 -2.39 -2.59 0.85", "O 98 (In2Ga, was In2GaZn) 3.55 -1.43 3.24 3.02 3.45 0.48", "Ga 37 (4 O) 3.57 21.0 19.3 19.3 20.1 0.56", "In 10 (4 O, was 5 O) 3.62 233 -189 -186 -199 0.94", "In 19 (6 O) 3.64 -109 -201 -200 -212 0.86", "O 127 (GaZn2) 3.92 5.16 4.72 4.32 4.89 0.30"]}, "run_times": ["r²SCAN ground state, with core levels and field gradients, in VASP, 2 runs (168 atoms): 440 to 888 s each on 16 vCPUs (AMD EPYC).", "LAK ground state, with core levels and field gradients, in VASP (168 atoms): 596 s on 16 vCPUs (Intel Xeon).", "HSE06 ground state, with core levels and field gradients, in VASP (168 atoms): 3,193 s on 16 vCPUs (AMD EPYC)."]}